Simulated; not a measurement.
{"formula": "CaLu2O4", "space_group": "Pnma", "property": "point defect", "of": {"defect": "interstitial Ca"}, "method": {"name": "r²SCAN supercell at one k-point, searched from several starting structures in PBEsol, relaxed in VASP, given its energies by single points in our DFT code, corrected for its size, and set against HSE06's band edges", "program": "VASP 6.6.1 for the supercells' structures, with our DFT code for their energies, our DFT code for the band edges and the permittivity, and pydefect 0.10.1 for the correction", "known_error": "This sort of defect wasn't checked systematically, but donors' levels deeper than 0.1 eV were 0.4 eV from measured ones on average, and anion vacancies' 0.6 eV; formation energies were 0.5 eV off for Schottky and Frenkel pairs, nearly all in halides, and a like calculation of neutral oxygen vacancies was 0.8 eV off. All those tests but the oxygen vacancies' had VASP's energies for the supercells, and not our DFT code's. The cells weren't relaxed again in our DFT code, which would usually change the energies only slightly."}, "notes": ["Charges from +2 to −2 were calculated, in a supercell of 84 atoms whose images lie 9.7 Å apart. There, at one mean-value k-point, away from Γ, VASP relaxed 13 defect structures with PBEsol, and then, with r²SCAN, the best at each charge that the defect held. A relaxation stops, often at its first step in the second functional, once it is predicted to gain under 4 meV more in the first or 8 meV in the second, and that gain is counted. One that runs out of steps may have up to 50 meV left. The size correction (after Kumagai and Oba) uses a static permittivity of 18 to 48 by axis.", "Only its likeliest places were calculated, so a lower one may have been missed. Only the nearest neighbours are listed, so longer bonds may be left out. HSE06 often makes so wide a gap too narrow, by a few tenths of an eV or, in the widest, by over 2 eV, so levels may lie further from one edge or both than is given, and one just inside the true gap may be missed. The edges' error also passes into the formation energies of charged states, and of those with a shallow or localised carrier.", "The remaining notes are on the crystal's structure and ground state.", "The gap in r²SCAN is typically 20 to 30% too narrow, by our tests."], "caution": "Some of these results are doubtful; see the notes after them.", "values": {"host_band_gap_eV": 5.35, "stable_charges": [2, 1], "further_charges_may_be_stable": true, "transition_levels": [{"charges": "+2/+1", "above_valence_band_eV": null, "below_conduction_band_eV": null}], "formation_energy_with_fermi_level_at_valence_band_top_eV": {"+2": -3.08, "+1": null}, "formation_energy_with_fermi_level_in_mid_gap_eV": 2.26, "growth_for_these_energies": {"favours_the_defect": "most", "chemical_potentials_from_elements_at_0_K_eV": {"Ca": 0.0}, "in_equilibrium_with": ["the phases into which the crystal would decompose, in its place", "elemental Lu", "solid CaO from the Materials Project", "solid Lu₂O₃ from the Materials Project"]}, "opposite_growth": {"chemical_potentials_from_elements_at_0_K_eV": {"Ca": -5.34}, "in_equilibrium_with": ["the phases into which the crystal would decompose, in its place", "O₂ gas at 1000 K and 1 bar", "solid CaO from the Materials Project"], "adds_to_formation_energy_eV": 5.33}, "unpaired_electrons": {"+2": 0, "+1": 1}}, "structure": {"cell": {"a": 9.692, "b": 3.285, "c": 11.549}, "sites": [["Ca", "4c", 0.2454, 0.25, 0.1489], ["Lu", "4c", 0.0769, 0.25, 0.8895], ["Lu", "4c", 0.0786, 0.25, 0.3876], ["O", "4c", 0.0781, 0.25, 0.5801], ["O", "4c", 0.2866, 0.25, 0.8185], ["O", "4c", 0.3685, 0.25, 0.5214], ["O", "4c", 0.491, 0.25, 0.2858]], "relaxed_in": "r²SCAN", "starting_structure": "a measured one from the Crystallography Open Database"}, "ground_state": {"method": "r²SCAN", "program": "our DFT code", "energy_above_hull_meV_per_atom": 32, "magnetic_order": "none"}, "notes_on_the_results": {"notes": ["Aligned by the mean electrostatic potential, HSE06's valence-band top lies 0.94 eV below r²SCAN's, and its conduction-band bottom 0.35 eV above r²SCAN's, whose gap is 4.05 eV with the supercell's settings. Unless it is said below, a deep level stays put while those edges move, so its depth changes by that edge's shift.", "The formation energies and levels are from single points in our DFT code with r²SCAN, at the same k-point, on the structures that VASP relaxed: the perfect cell's and the defect's at charges of +2, +1, 0, −1 and −2, and also as the trapped electron distorts it. The elements' energies are our DFT code's too, as the chemical potentials are. The structures, the spins, the orbitals that decide which states count and the relaxation that follows a capture are VASP's. So are r²SCAN's own gap and band edges above.", "At a charge of +2, it has 5 O at 2.15 to 2.27 Å and 1 Ca at 2.44 Å, and one Ca atom has moved 0.7 Å away from it. At a charge of −1, with one unpaired electron and 61% of the atoms' spin on three Lu, it has 4 O at 2.08 to 2.19 Å, and 2 Lu atoms have moved 0.8 Å away from it. At a charge of +1 the defect has the localised electron. 29% of its orbital is on one Ca, with 26% on another Ca and 6% on one Lu nearby. The first Ca's 6 bonds to O, of 2.15 to 2.96 Å, lengthen by between 0.00 and 0.17 Å. The Ca moves 0.20 Å relative to those neighbours.", "At a charge of −2 it or the atoms near it can rearrange, but the best such structure that was found misses being stable by 0.66 eV where it comes nearest: it has 4 O at 2.10 to 2.32 Å and 1 Lu at 2.43 Å, and one Lu atom has moved 1.1 Å away from it.", "These energies put the crystal 32 meV per atom above its competing phases of other formulas, so it is taken as level with them, which narrows the chemical potentials' range or fixes them.", "The following capture's numbers are only for information, and aren't settled, since the energy of one of its two charges isn't. At a charge of +1 the defect can capture a hole from the valence-band top, which frees 4.69 eV. The atoms then move, by 4.3 amu^½ Å in mass-weighted distance, and give 0.79 eV to phonons, so the emission peaks at 3.90 eV. Of that relaxation, 0.34 eV is the correction for the cell's size, mostly for the ions' polarisation beyond it. The motion and its forces are only those within the cell. By the forces that set off that motion, the phonons' mean energy is 58 meV, and so the Huang–Rhys factor is 14. That makes the band 0.50 eV wide at half its height in the cold, and 0.56 eV at 300 K. The two states' parabolas cross 4.8 eV up, which is the classical barrier to capture without light. Any error in HSE06's gap passes into these energies.", "At a charge of −1 the defect has more electrons than its kind usually holds. The extra electrons may be trapped on the host's atoms beside it, and no run shows whether they would be lower if trapped far away.", "These further numbers aren't settled. A state at a charge of 0 isn't counted, since this method can't put a further, loosely held electron on the same footing as the trapped first one. If it is counted, then by r²SCAN's own states, at +2, +1, 0, −1 and −2, without the trapped one, the metastable (+1/0) lies 1.07 eV below the conduction-band bottom, and (+2/−1) lies 0.37 eV below the conduction-band bottom. A carrier in a wide orbital is counted from its band edge there, and moves with it from r²SCAN to HSE06. The energy of so spread an electron depends on the cell. At its one k-point, the perfect crystal's lowest empty level lies 0.27 eV above the conduction-band bottom.", "At a charge of +1 the electron is loosely trapped. In our tests such ones came out up to 1.1 eV deeper than in HSE06, so that charge's energy and levels aren't settled. A charge more negative than 0 would be unusual for this defect, and isn't counted. Whether a charge more negative than +1 is stable isn't known, since that turns on an energy that this method can't give.", "These numbers aren't settled, and are only for information. With the Fermi level at the valence-band top, the formation energy came out at 1.60 eV at a charge of +1, 11.85 eV at −1 and 17.85 eV at −2. A localised carrier's energy is from an orbital of the distorted cell without it, and moves with its band edge from r²SCAN to HSE06. Counted from the valence-band top, the runs put the level (+2/+1) at 4.69 eV and the level (+1/−1) at 5.12 eV.", "O₂ is taken as no richer than at 1000 K and 1 bar, and all else is at 0 K. With the Fermi level less than 1.54 eV above the valence-band top its energy is below zero, so it would form until it had pushed the Fermi level back."]}, "run_times": {"this_property": ["Our DFT code, r²SCAN single point, 8 runs: from 21 s (28 atoms, 24 k-points) to 86 s (85 atoms, 1 k-point, spin-polarised) on 4 vCPUs (Intel Xeon), summing to 6.7 min.", "Our DFT code, HSE06 single point (28 atoms, 12 k-points): 70 s on 16 vCPUs (Intel Xeon).", "Our DFT code, r²SCAN single point with band energies, 2 runs (28 atoms, 81 k-points): 30 s (bands at 4 k-points) and 48 s (bands at 13 k-points) on 4 vCPUs (Intel Xeon).", "Our DFT code, r²SCAN DFPT Γ-point phonons, permittivity and Born charges with their ground state (28 atoms, 24 k-points, further k-points of its own for the field's response): 1.8 min on 16 vCPUs (AMD EPYC).", "pydefect, finite-size charge corrections, 22 runs: 2 to 12 s each on 4 vCPUs, summing to 88 s.", "Its runs, timed or not, include those on the perfect crystal, and any on an element, but not those behind its hull of competing phases."]}}